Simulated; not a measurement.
{"formula": "LiCuP4O12", "space_group": "Cc", "property": "Bader charges", "method": {"name": "r²SCAN, with Bader's analysis of the density", "program": "our DFT code", "known_error": "In our tests on over 100 crystals, our DFT code's and VASP's mean charges of an element differed by 0.01 e in the median, and by about 0.3 e at most, in perchlorates, where our DFT code's match a calculation with all the electrons."}, "notes": ["Sites are numbered by element in the order of the structure's list, and are given only where an element's atoms differ by 0.05 e or more.", "A Bader charge is not an oxidation state: in a salt it's usually smaller, and in an alloy it also counts how the atoms share the space.", "Our own script averages the atoms' charges, and gives any maximum of the density on a bond between two like atoms of a non-metal or metalloid to those atoms.", "The remaining notes are on the crystal's structure and ground state.", "In our tests on oxides and fluorides of Cu or Ag that is beyond divalent, the gap in r²SCAN was typically 45 to 65% narrower than HSE06's, which may itself be too wide."], "caution": "The crystal's structure or ground state is in some doubt; see the notes after the results.", "structure": {"cell": {"a": 9.28, "b": 12.728, "c": 7.637, "beta": 95.9}, "sites": [["Li", "4a", -0.0021, 0.159, 0.008], ["Cu", "4a", 0.1598, 0.3629, 0.4207], ["P", "4a", 0.0335, 0.4171, 0.9872], ["P", "4a", 0.0547, 0.1571, 0.5841], ["P", "4a", 0.2496, 0.1456, 0.3246], ["P", "4a", 0.3054, 0.425, 0.8355], ["O", "4a", 0.0081, 0.3511, 0.1391], ["O", "4a", 0.0339, 0.2665, 0.5025], ["O", "4a", 0.0615, 0.4671, 0.5247], ["O", "4a", 0.0697, 0.1454, 0.7755], ["O", "4a", 0.163, 0.3697, 0.8899], ["O", "4a", 0.1609, 0.1175, 0.1625], ["O", "4a", 0.1858, 0.1028, 0.4984], ["O", "4a", 0.276, 0.4574, 0.318], ["O", "4a", 0.2875, 0.2621, 0.3586], ["O", "4a", 0.3499, 0.3748, 0.6761], ["O", "4a", 0.4021, 0.0886, 0.3347], ["O", "4a", 0.4178, 0.4104, 0.0037]], "relaxed_in": "r²SCAN", "starting_structure": "a calculated one from the Materials Project"}, "values": {"mean_charges_e": {"Li": 0.93, "Cu": 1.47, "P": 3.87, "O": -1.49}, "charges_of_unlike_sites_e": {"O1": -1.49, "O2": -1.36, "O3": -1.36, "O4": -1.52, "O5": -1.6, "O6": -1.54, "O7": -1.59, "O8": -1.36, "O9": -1.36, "O10": -1.51, "O11": -1.58, "O12": -1.6}, "mean_basin_volumes_Å3": {"Li": 3.5, "Cu": 8.4, "P": 2.9, "O": 16.1}}, "ground_state": {"method": "r²SCAN", "program": "our DFT code", "energy_above_hull_meV_per_atom": 47, "magnetic_order": "none"}, "notes_on_the_results": {"notes": ["The basins leave out 3% of the cell, where the density is under 0.001 electrons per bohr³.", "The remaining notes are on the crystal's structure and ground state.", "Learned potentials relaxed some other structures of this formula and put them higher, and DFT didn't calculate them, so one may still be lower."]}, "run_times": {"this_property": ["Our DFT code, r²SCAN single point with Bader charges (36 atoms, 96 k-points): 75 s on 16 vCPUs (Intel Xeon)."]}}